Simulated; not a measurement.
{"formula": "MgTiN2", "space_group": "R-3m", "property": "effective masses", "method": {"name": "r²SCAN without spin–orbit coupling or phonons, as the bare bands' conductivity masses, averaged over each edge's carriers at 300 K", "program": "The DFT code and BoltzTraP2 26.3.1"}, "notes": ["A carrier's mass is the harmonic mean over directions.", "The distance to the next band is the least at one k-point, among the states within 0.1 eV of the edge.", "Coordinates of k are in the reciprocal axes of the conventional cell."], "caution": "Some of these results are doubtful; see the notes after them.", "values": {"electron_mass_mₑ": 0.49, "electron_masses_by_direction_mₑ": {"in the ab plane": 0.45, "along c": 0.58}, "electron_density_of_states_mass_mₑ": 1.3, "effective_density_of_conduction_states_at_300_K_per_cm3": 3.7e+19, "conduction_bottom_at": "zone-boundary point k = (0, 0.5, 1)", "distance_to_the_next_conduction_band_eV": 2.33, "hole_mass_mₑ": 0.49, "hole_masses_by_direction_mₑ": {"in the ab plane": 0.35, "along c": 2.2}, "hole_density_of_states_mass_mₑ": 1.0, "effective_density_of_valence_states_at_300_K_per_cm3": 2.5e+19, "valence_top_at": "Γ", "distance_to_the_next_valence_band_eV": 0.0}, "structure": {"cell": {"a": 3.01, "c": 14.938}, "sites": [["Mg", "3a", 0, 0, 0], ["Ti", "3b", 0, 0, 0.5], ["N", "6c", 0, 0, 0.2431]], "relaxed_in": "r²SCAN", "starting_structure": "a calculated one from the Materials Project"}, "ground_state": {"method": "r²SCAN", "program": "dft", "energy_above_hull_meV_per_atom": 0, "magnetic_order": "none"}, "notes_on_the_results": {"notes": ["Two bands meet at the valence top.", "The gap of these bands, 0.64 eV, is well under HSE06's with spin–orbit coupling, 1.28, so their edges may be other states than the real ones, or have other shapes.", "The remaining notes are on the crystal's structure and ground state.", "Learned potentials relaxed some other structures of this formula and put them higher, and DFT didn't calculate them, so one may still be lower.", "At its size, the gap in r²SCAN is typically 20 to 40% too narrow, by our tests, and can be under half the real one."], "on_the_method": {"known_error": "These bands' gap is far from HSE06's, which our tests don't cover, and a light band's mass can then be off by a factor of two or more."}}, "run_times": {"this_property": ["r²SCAN single point with band energies, 5 runs (4 atoms, 500 k-points): from 3 s (bands at 320 k-points) to 7 s (bands at 272 k-points) on 4 vCPUs, summing to 23 s.", "BoltzTraP2, band interpolation and Boltzmann transport (4 atoms, 4 bands, 625 irreducible k-points): 15 s on 4 vCPUs (AMD EPYC).", "Together these used 2.5 vCPU-minutes."]}}